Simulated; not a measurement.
{"material": "amorphous Nd₀.₆Si₀.₄O₁.₇ on 4H-SiC", "family": "amorphous insulators on GaN and silicon carbide", "design": {"channel": "4H-SiC", "host": "Nd", "guest": "Si", "share": 0.4, "nitrogen": 0}, "what": "one periodic stack of amorphous Nd₀.₆Si₀.₄O₁.₇ and 4H-SiC(0001), with two interfaces", "formula": "Nd22C120H24O75Si135", "method": "Quenched from the melt with the learned potential PET-MAD, and partly relaxed in r²SCAN (our DFT code) with the channel's inner planes held. The barriers use this stack's line-up, HSE06 edges for the channel, and dielectric-dependent PBE0 edges for the vibrating glass. The channel is two mirrored halves, whose backs are capped with hydrogen and face each other across a gap.", "check_against_measurements": {"summary": "Barriers for holes were compared with 18 photoemission values from three groups, mostly of simple oxides on GaN. A change of insulator within one group's values was 0.63 eV off, against 1.03 eV for predicting no change, but among the metal oxides alone it was hardly better than predicting no change. Barriers for electrons failed the same check (1.6 eV off, no better than no change), and oxynitrides, the interface's own dipole and the other properties are unchecked.", "properties": {"barrier for holes": {"bar": "missed, with an error in a change of 0.63 eV, where 0.5 was allowed and predicting no change gives 1.03", "least_change_taken_as_resolved": "0.65 eV"}}, "failed": {"barrier for electrons": "an error in a change of 1.63 eV, against a bar of 0.50 and 1.60 for predicting no change"}}, "known_limit": "Against 12 measured cases on GaN and SiC, ten of this method's conduction edges were within about 0.8 eV, as often high as low. MgO's was about 3 eV too low, and that of an oxide of Al and Ti 1.5 eV too high. So a change in the barrier for electrons between insulators was no better than predicting none. Where our DFT code holds a lanthanide's 4f shell in the core, it uses pslibrary's PAW files with an added f projector. That projector was set by agreement with VASP, so a repeat in VASP isn't wholly independent.", "caveats": ["The learned potential treated Nd as La. DFT has Nd with its 4f shell in the core, so the edges leave out any 4f levels.", "By our own rule, a cell is partly crystallised if its cations' strongest Bragg peak is over half a perfect crystal's. Glassy ones have 0.15 to 0.4 of it, and some lie between.", "The hybrid's gaps of these glasses can miss those of real films by about 2 eV either way. Silica's is 9.9 eV against a measured 8.9 (Afanas'ev and Stesmans, 2000), and MgO's barriers on GaN are 2.3 eV for holes and 0.1 for electrons, against a measured 1.2 and 2.8 (Supardan and colleagues, 2019)."], "quench_ps": 13.8, "partly_crystallised": false, "strongest_bragg_peak_of_the_cations": 0.323, "barriers_ev": {"electrons": 1.456, "holes": 1.93}, "r2scan_gap_at_one_k_point_ev": 3.072, "largest_force_left_ev_angstrom": 0.227, "structure_from_learned_potential": {"lattice_angstrom": [[9.228, 5.328, 0.0], [-9.228, 5.328, 0.0], [0.0, 0.0, 46.391]], "sites_fractional": [["Si", 0.9979, 0.502, 0.5933], ["Si", 0.1681, 0.8357, 0.5914], ["Si", 0.9968, 0.9991, 0.5898], ["Si", 0.1685, 0.3334, 0.5914], ["Si", 0.3305, 0.6651, 0.591], ["Si", 0.3356, 0.1677, 0.5893], ["Si", 0.4978, 0.4985, 0.5893], ["Si", 0.6675, 0.8337, 0.5872], ["Si", 0.5029, 0.0023, 0.5911], ["Si", 0.6662, 0.3332, 0.5906], ["Si", 0.833, 0.6676, 0.5902], ["Si", 0.8328, 0.1678, 0.5916], ["C", 0.1641, 0.6672, 0.5783], ["C", 0.3343, 0.0006, 0.5776], ["C", 0.1653, 0.1656, 0.5777], ["C", 0.3314, 0.4989, 0.5769], ["C", 0.499, 0.8329, 0.5772], ["C", 0.5003, 0.3338, 0.5762], ["C", 0.6655, 0.6644, 0.5765], ["C", 0.8339, 0.0024, 0.5762], ["C", 0.6681, 0.1679, 0.577], ["C", 0.8338, 0.5015, 0.5781], ["C", 0.0006, 0.8342, 0.5773], ["C", 0.0021, 0.3364, 0.5792], ["Si", 0.1656, 0.6664, 0.537], ["Si", 0.3335, 0.0, 0.5365], ["Si", 0.1661, 0.1665, 0.5364], ["Si", 0.3324, 0.4995, 0.5363], ["Si", 0.4996, 0.8335, 0.5363], ["Si", 0.5002, 0.3333, 0.5359], ["Si", 0.6663, 0.6656, 0.5358], ["Si", 0.8335, 0.001, 0.5358], ["Si", 0.6669, 0.1667, 0.5366], ["Si", 0.8338, 0.5004, 0.5368], ["Si", 0.0003, 0.8334, 0.5363], ["Si", 0.0006, 0.3345, 0.5372], ["C", 0.1667, 0.5, 0.523], ["C", 0.3333, 0.8333, 0.523], ["C", 0.1667, 1.0, 0.523], ["C", 0.3333, 0.3333, 0.523], ["C", 0.5, 0.6667, 0.523], ["C", 0.5, 0.1667, 0.523], ["C", 0.6667, 0.5, 0.523], ["C", 0.8333, 0.8333, 0.523], ["C", 0.6667, 1.0, 0.523], ["C", 0.8333, 0.3333, 0.523], ["C", 0.0, 0.6667, 0.523], ["C", 0.0, 0.1667, 0.523], ["Si", 0.1667, 0.5, 0.4822], ["Si", 0.3333, 0.8333, 0.4822], ["Si", 0.1667, 1.0, 0.4822], ["Si", 0.3333, 0.3333, 0.4822], ["Si", 0.5, 0.6667, 0.4822], ["Si", 0.5, 0.1667, 0.4822], ["Si", 0.6667, 0.5, 0.4822], ["Si", 0.8333, 0.8333, 0.4822], ["Si", 0.6667, 1.0, 0.4822], ["Si", 0.8333, 0.3333, 0.4822], ["Si", 0.0, 0.6667, 0.4822], ["Si", 0.0, 0.1667, 0.4822], ["C", 0.1667, 0.6667, 0.4686], ["C", 0.3333, 0.0, 0.4686], ["C", 0.1667, 0.1667, 0.4686], ["C", 0.3333, 0.5, 0.4686], ["C", 0.5, 0.8333, 0.4686], ["C", 0.5, 0.3333, 0.4686], ["C", 0.6667, 0.6667, 0.4686], ["C", 0.8333, 0.0, 0.4686], ["C", 0.6667, 0.1667, 0.4686], ["C", 0.8333, 0.5, 0.4686], ["C", 0.0, 0.8333, 0.4686], ["C", 0.0, 0.3333, 0.4686], ["Si", 0.1667, 0.6667, 0.4279], ["Si", 0.3333, 0.0, 0.4279], ["Si", 0.1667, 0.1667, 0.4279], ["Si", 0.3333, 0.5, 0.4279], ["Si", 0.5, 0.8333, 0.4279], ["Si", 0.5, 0.3333, 0.4279], ["Si", 0.6667, 0.6667, 0.4279], ["Si", 0.8333, 0.0, 0.4279], ["Si", 0.6667, 0.1667, 0.4279], ["Si", 0.8333, 0.5, 0.4279], ["Si", 0.0, 0.8333, 0.4279], ["Si", 0.0, 0.3333, 0.4279], ["C", 1.0, 0.5, 0.4144], ["C", 0.1667, 0.8333, 0.4144], ["C", 0.0, 0.0, 0.4144], ["C", 0.1667, 0.3333, 0.4144], ["C", 0.3333, 0.6667, 0.4144], ["C", 0.3333, 0.1667, 0.4144], ["C", 0.5, 0.5, 0.4144], ["C", 0.6667, 0.8333, 0.4144], ["C", 0.5, 1.0, 0.4144], ["C", 0.6667, 0.3333, 0.4144], ["C", 0.8333, 0.6667, 0.4144], ["C", 0.8333, 0.1667, 0.4144], ["Si", 1.0, 0.5, 0.3736], ["Si", 0.1667, 0.8333, 0.3736], ["Si", 0.0, 0.0, 0.3736], ["Si", 0.1667, 0.3333, 0.3736], ["Si", 0.3333, 0.6667, 0.3736], ["Si", 0.3333, 0.1667, 0.3736], ["Si", 0.5, 0.5, 0.3736], ["Si", 0.6667, 0.8333, 0.3736], ["Si", 0.5, 1.0, 0.3736], ["Si", 0.6667, 0.3333, 0.3736], ["Si", 0.8333, 0.6667, 0.3736], ["Si", 0.8333, 0.1667, 0.3736], ["C", 0.1667, 0.6667, 0.36], ["C", 0.3333, 0.0, 0.36], ["C", 0.1667, 0.1667, 0.36], ["C", 0.3333, 0.5, 0.36], ["C", 0.5, 0.8333, 0.36], ["C", 0.5, 0.3333, 0.36], ["C", 0.6667, 0.6667, 0.36], ["C", 0.8333, 0.0, 0.36], ["C", 0.6667, 0.1667, 0.36], ["C", 0.8333, 0.5, 0.36], ["C", 0.0, 0.8333, 0.36], ["C", 0.0, 0.3333, 0.36], ["H", 0.1667, 0.6667, 0.337], ["H", 0.3333, 0.0, 0.337], ["H", 0.1667, 0.1667, 0.337], ["H", 0.3333, 0.5, 0.337], ["H", 0.5, 0.8333, 0.337], ["H", 0.5, 0.3333, 0.337], ["H", 0.6667, 0.6667, 0.337], ["H", 0.8333, 0.0, 0.337], ["H", 0.6667, 0.1667, 0.337], ["H", 0.8333, 0.5, 0.337], ["H", 0.0, 0.8333, 0.337], ["H", 0.0, 0.3333, 0.337], ["Si", 0.001, 0.5018, 0.001], ["Si", 0.1665, 0.8343, 0.0014], ["Si", 0.0032, 0.0019, 0.0009], ["Si", 0.1668, 0.3308, 0.9995], ["Si", 0.3331, 0.6681, 0.0008], ["Si", 0.3327, 0.1727, 0.9994], ["Si", 0.5069, 0.5047, 0.0018], ["Si", 0.6666, 0.8359, 0.9984], ["Si", 0.4956, 0.0024, 0.9984], ["Si", 0.6685, 0.3372, 0.0003], ["Si", 0.8346, 0.6697, 0.0023], ["Si", 0.8369, 0.1658, 0.9992], ["C", 0.1673, 0.6678, 0.0146], ["C", 0.3315, 0.004, 0.0128], ["C", 0.1682, 0.1691, 0.0144], ["C", 0.3352, 0.501, 0.0124], ["C", 0.4994, 0.8362, 0.0124], ["C", 0.5015, 0.3345, 0.0139], ["C", 0.669, 0.6721, 0.0147], ["C", 0.8338, 0.9997, 0.0135], ["C", 0.6673, 0.1681, 0.0119], ["C", 0.8345, 0.5011, 0.0141], ["C", 0.0013, 0.8339, 0.0142], ["C", 0.0021, 0.3351, 0.0128], ["Si", 0.1668, 0.6669, 0.0549], ["Si", 0.3331, 0.001, 0.0541], ["Si", 0.167, 0.1672, 0.0546], ["Si", 0.3335, 0.5001, 0.0541], ["Si", 0.5002, 0.8342, 0.0538], ["Si", 0.5001, 0.333, 0.0546], ["Si", 0.6672, 0.6683, 0.0548], ["Si", 0.833, 0.9997, 0.054], ["Si", 0.6666, 0.1667, 0.0536], ["Si", 0.8334, 0.4998, 0.0548], ["Si", 0.0002, 0.8335, 0.0548], ["Si", 0.0004, 0.3332, 0.0541], ["C", 0.1667, 0.5, 0.0677], ["C", 0.3333, 0.8333, 0.0677], ["C", 0.1667, 1.0, 0.0677], ["C", 0.3333, 0.3333, 0.0677], ["C", 0.5, 0.6667, 0.0677], ["C", 0.5, 0.1667, 0.0677], ["C", 0.6667, 0.5, 0.0677], ["C", 0.8333, 0.8333, 0.0677], ["C", 0.6667, 1.0, 0.0677], ["C", 0.8333, 0.3333, 0.0677], ["C", 0.0, 0.6667, 0.0677], ["C", 0.0, 0.1667, 0.0677], ["Si", 0.1667, 0.5, 0.1085], ["Si", 0.3333, 0.8333, 0.1085], ["Si", 0.1667, 1.0, 0.1085], ["Si", 0.3333, 0.3333, 0.1085], ["Si", 0.5, 0.6667, 0.1085], ["Si", 0.5, 0.1667, 0.1085], ["Si", 0.6667, 0.5, 0.1085], ["Si", 0.8333, 0.8333, 0.1085], ["Si", 0.6667, 1.0, 0.1085], ["Si", 0.8333, 0.3333, 0.1085], ["Si", 0.0, 0.6667, 0.1085], ["Si", 0.0, 0.1667, 0.1085], ["C", 0.1667, 0.6667, 0.1221], ["C", 0.3333, 0.0, 0.1221], ["C", 0.1667, 0.1667, 0.1221], ["C", 0.3333, 0.5, 0.1221], ["C", 0.5, 0.8333, 0.1221], ["C", 0.5, 0.3333, 0.1221], ["C", 0.6667, 0.6667, 0.1221], ["C", 0.8333, 0.0, 0.1221], ["C", 0.6667, 0.1667, 0.1221], ["C", 0.8333, 0.5, 0.1221], ["C", 0.0, 0.8333, 0.1221], ["C", 0.0, 0.3333, 0.1221], ["Si", 0.1667, 0.6667, 0.1628], ["Si", 0.3333, 0.0, 0.1628], ["Si", 0.1667, 0.1667, 0.1628], ["Si", 0.3333, 0.5, 0.1628], ["Si", 0.5, 0.8333, 0.1628], ["Si", 0.5, 0.3333, 0.1628], ["Si", 0.6667, 0.6667, 0.1628], ["Si", 0.8333, 0.0, 0.1628], ["Si", 0.6667, 0.1667, 0.1628], ["Si", 0.8333, 0.5, 0.1628], ["Si", 0.0, 0.8333, 0.1628], ["Si", 0.0, 0.3333, 0.1628], ["C", 1.0, 0.5, 0.1763], ["C", 0.1667, 0.8333, 0.1763], ["C", 0.0, 0.0, 0.1763], ["C", 0.1667, 0.3333, 0.1763], ["C", 0.3333, 0.6667, 0.1763], ["C", 0.3333, 0.1667, 0.1763], ["C", 0.5, 0.5, 0.1763], ["C", 0.6667, 0.8333, 0.1763], ["C", 0.5, 1.0, 0.1763], ["C", 0.6667, 0.3333, 0.1763], ["C", 0.8333, 0.6667, 0.1763], ["C", 0.8333, 0.1667, 0.1763], ["Si", 1.0, 0.5, 0.2171], ["Si", 0.1667, 0.8333, 0.2171], ["Si", 0.0, 0.0, 0.2171], ["Si", 0.1667, 0.3333, 0.2171], ["Si", 0.3333, 0.6667, 0.2171], ["Si", 0.3333, 0.1667, 0.2171], ["Si", 0.5, 0.5, 0.2171], ["Si", 0.6667, 0.8333, 0.2171], ["Si", 0.5, 1.0, 0.2171], ["Si", 0.6667, 0.3333, 0.2171], ["Si", 0.8333, 0.6667, 0.2171], ["Si", 0.8333, 0.1667, 0.2171], ["C", 0.1667, 0.6667, 0.2307], ["C", 0.3333, 0.0, 0.2307], ["C", 0.1667, 0.1667, 0.2307], ["C", 0.3333, 0.5, 0.2307], ["C", 0.5, 0.8333, 0.2307], ["C", 0.5, 0.3333, 0.2307], ["C", 0.6667, 0.6667, 0.2307], ["C", 0.8333, 0.0, 0.2307], ["C", 0.6667, 0.1667, 0.2307], ["C", 0.8333, 0.5, 0.2307], ["C", 0.0, 0.8333, 0.2307], ["C", 0.0, 0.3333, 0.2307], ["H", 0.1667, 0.6667, 0.2538], ["H", 0.3333, 0.0, 0.2538], ["H", 0.1667, 0.1667, 0.2538], ["H", 0.3333, 0.5, 0.2538], ["H", 0.5, 0.8333, 0.2538], ["H", 0.5, 0.3333, 0.2538], ["H", 0.6667, 0.6667, 0.2538], ["H", 0.8333, 0.0, 0.2538], ["H", 0.6667, 0.1667, 0.2538], ["H", 0.8333, 0.5, 0.2538], ["H", 0.0, 0.8333, 0.2538], ["H", 0.0, 0.3333, 0.2538], ["Nd", 0.1946, 0.1899, 0.7984], ["O", 0.8338, 0.6921, 0.6259], ["O", 0.8472, 0.0245, 0.8938], ["O", 0.1693, 0.8456, 0.6268], ["O", 0.1277, 0.2178, 0.8476], ["Nd", 0.5459, 0.1873, 0.6607], ["Nd", 0.0177, 0.9836, 0.8624], ["O", 0.0169, 0.5241, 0.9651], ["O", 0.5545, 0.1526, 0.8503], ["O", 0.9448, 0.6443, 0.7926], ["O", 0.6032, 0.7337, 0.8748], ["O", 0.7601, 0.2699, 0.8884], ["Si", 0.504, 0.4974, 0.8038], ["O", 0.1895, 0.1497, 0.9161], ["O", 0.6619, 0.783, 0.754], ["O", 0.3851, 0.3865, 0.8252], ["Si", 0.6708, 0.0748, 0.7104], ["O", 0.8296, 0.1064, 0.7187], ["O", 0.9806, 0.5368, 0.8526], ["O", 0.8341, 0.2156, 0.8247], ["O", 0.3429, 0.9152, 0.6752], ["O", 0.987, 0.5045, 0.6288], ["O", 0.6607, 0.3322, 0.6252], ["Si", 0.311, 0.5964, 0.7766], ["O", 0.6775, 0.0062, 0.7844], ["Nd", 0.1228, 0.021, 0.7234], ["O", 0.0657, 0.9485, 0.8073], ["O", 0.5359, 0.5112, 0.967], ["O", 0.6414, 0.4163, 0.8635], ["O", 0.8403, 0.1671, 0.6263], ["O", 0.5822, 0.4497, 0.7263], ["Nd", 0.8611, 0.8934, 0.9318], ["Si", 0.7011, 0.7362, 0.8485], ["Nd", 0.9506, 0.1602, 0.6664], ["O", 0.6568, 0.0395, 0.6766], ["Nd", 0.9098, 0.5987, 0.8927], ["O", 0.4192, 0.6659, 0.6985], ["Si", 0.2605, 0.2693, 0.9421], ["O", 0.4984, 0.2104, 0.9041], ["O", 0.1127, 0.2473, 0.7106], ["Nd", 0.284, 0.9795, 0.9175], ["O", 0.5042, 0.0033, 0.6259], ["Nd", 0.5002, 0.8026, 0.6564], ["O", 0.8252, 0.5114, 0.6767], ["O", 0.331, 0.1912, 0.9636], ["Nd", 0.1144, 0.4291, 0.8457], ["O", 0.8223, 0.6568, 0.9667], ["O", 0.9694, 0.1882, 0.778], ["Nd", 0.2852, 0.7618, 0.7179], ["Nd", 0.3603, 0.4323, 0.7171], ["Nd", 0.6724, 0.004, 0.8623], ["O", 0.48, 0.0082, 0.9637], ["Nd", 0.3636, 0.3364, 0.8774], ["O", 0.2826, 0.0664, 0.8622], ["Si", 0.9668, 0.515, 0.6636], ["O", 0.6117, 0.4511, 0.7896], ["O", 0.8438, 0.1622, 0.9646], ["O", 0.9304, 0.8077, 0.7383], ["O", 0.3546, 0.8894, 0.8349], ["O", 0.4781, 0.4811, 0.625], ["Nd", 0.9769, 0.3362, 0.734], ["O", 0.0304, 0.8462, 0.9029], ["Nd", 0.5329, 0.2502, 0.7554], ["Si", 0.8192, 0.1706, 0.7911], ["Nd", 0.674, 0.1321, 0.9329], ["O", 0.9888, 0.3935, 0.681], ["Si", 0.8284, 0.832, 0.6383], ["O", 0.3071, 0.6631, 0.9649], ["O", 0.1702, 0.3159, 0.9643], ["O", 0.5074, 0.9298, 0.9036], ["O", 0.9715, 0.9814, 0.626], ["O", 0.2096, 0.575, 0.8032], ["Si", 0.345, 0.3335, 0.6392], ["O", 0.1066, 0.6772, 0.6737], ["O", 0.676, 0.3656, 0.9641], ["O", 0.166, 0.8135, 0.9654], ["O", 0.8308, 0.7028, 0.8541], ["O", 0.5533, 0.9447, 0.7319], ["O", 0.292, 0.5165, 0.8772], ["O", 0.7878, 0.9008, 0.8348], ["Si", 0.6151, 0.2687, 0.8781], ["O", 0.3652, 0.4162, 0.9246], ["Si", 0.6765, 0.5151, 0.9522], ["O", 0.1783, 0.6839, 0.9186], ["Nd", 0.1923, 0.8176, 0.7955], ["O", 0.3047, 0.223, 0.7512], ["O", 0.7855, 0.2857, 0.7738], ["Si", 0.1792, 0.8477, 0.6615], ["O", 0.7963, 0.8411, 0.6715], ["O", 0.2167, 0.5374, 0.747], ["O", 0.0186, 0.9987, 0.9667], ["O", 0.6868, 0.8302, 0.6228], ["O", 0.409, 0.519, 0.7778], ["Nd", 0.4217, 0.6726, 0.9125], ["Nd", 0.799, 0.4436, 0.8193], ["O", 0.6622, 0.8321, 0.9634], ["Si", 0.1617, 0.6658, 0.9527], ["O", 0.6062, 0.6515, 0.8195], ["Nd", 0.8437, 0.7882, 0.7857], ["O", 0.1901, 0.3216, 0.628], ["O", 0.698, 0.5517, 0.919], ["O", 0.3428, 0.1882, 0.6252], ["O", 0.2508, 0.9138, 0.7468], ["O", 0.3761, 0.1101, 0.8059], ["O", 0.4181, 0.7731, 0.7719], ["Nd", 0.7686, 0.6521, 0.7058], ["O", 0.1016, 0.9231, 0.6779], ["Si", 0.3867, 0.0527, 0.838], ["Si", 0.5897, 0.8768, 0.7609], ["O", 0.3721, 0.3222, 0.6725], ["O", 0.6394, 0.207, 0.7138], ["O", 0.3278, 0.6599, 0.6255]]}, "structure_after_r2scan": {"lattice_angstrom": [[9.228, 5.328, 0.0], [-9.228, 5.328, 0.0], [0.0, 0.0, 46.391]], "sites_fractional": [["Si", 0.9966, 0.5007, 0.5943], ["Si", 0.1676, 0.8337, 0.5918], ["Si", 0.9966, 0.9984, 0.5901], ["Si", 0.1679, 0.3324, 0.5917], ["Si", 0.3307, 0.6639, 0.5912], ["Si", 0.3348, 0.1662, 0.5892], ["Si", 0.497, 0.4967, 0.5895], ["Si", 0.667, 0.8326, 0.5875], ["Si", 0.5023, 0.0002, 0.5909], ["Si", 0.6652, 0.3314, 0.5915], ["Si", 0.8323, 0.6669, 0.5905], ["Si", 0.8328, 0.1667, 0.5919], ["C", 0.1634, 0.6654, 0.5787], ["C", 0.3333, 0.999, 0.5776], ["C", 0.1648, 0.1647, 0.5777], ["C", 0.3311, 0.4979, 0.5769], ["C", 0.499, 0.8316, 0.577], ["C", 0.5, 0.3326, 0.5763], ["C", 0.6648, 0.6633, 0.5766], ["C", 0.8335, 0.001, 0.5763], ["C", 0.6678, 0.1669, 0.5772], ["C", 0.8329, 0.5004, 0.5786], ["C", 0.0008, 0.8334, 0.5776], ["C", 0.0018, 0.336, 0.5795], ["Si", 0.1653, 0.6659, 0.5373], ["Si", 0.3333, 0.9997, 0.5367], ["Si", 0.1659, 0.1662, 0.5365], ["Si", 0.3323, 0.4993, 0.5365], ["Si", 0.4997, 0.8332, 0.5364], ["Si", 0.5003, 0.3331, 0.5362], ["Si", 0.666, 0.6652, 0.536], ["Si", 0.8334, 0.0008, 0.5361], ["Si", 0.667, 0.1666, 0.5368], ["Si", 0.8336, 0.5, 0.5372], ["Si", 0.0004, 0.8332, 0.5366], ["Si", 0.0008, 0.3347, 0.5375], ["C", 0.1667, 0.5, 0.523], ["C", 0.3333, 0.8333, 0.523], ["C", 0.1667, 1.0, 0.523], ["C", 0.3333, 0.3333, 0.523], ["C", 0.5, 0.6667, 0.523], ["C", 0.5, 0.1667, 0.523], ["C", 0.6667, 0.5, 0.523], ["C", 0.8333, 0.8333, 0.523], ["C", 0.6667, 1.0, 0.523], ["C", 0.8333, 0.3333, 0.523], ["C", 0.0, 0.6667, 0.523], ["C", 0.0, 0.1667, 0.523], ["Si", 0.1667, 0.5, 0.4822], ["Si", 0.3333, 0.8333, 0.4822], ["Si", 0.1667, 1.0, 0.4822], ["Si", 0.3333, 0.3333, 0.4822], ["Si", 0.5, 0.6667, 0.4822], ["Si", 0.5, 0.1667, 0.4822], ["Si", 0.6667, 0.5, 0.4822], ["Si", 0.8333, 0.8333, 0.4822], ["Si", 0.6667, 1.0, 0.4822], ["Si", 0.8333, 0.3333, 0.4822], ["Si", 0.0, 0.6667, 0.4822], ["Si", 0.0, 0.1667, 0.4822], ["C", 0.1667, 0.6667, 0.4686], ["C", 0.3333, 0.0, 0.4686], ["C", 0.1667, 0.1667, 0.4686], ["C", 0.3333, 0.5, 0.4686], ["C", 0.5, 0.8333, 0.4686], ["C", 0.5, 0.3333, 0.4686], ["C", 0.6667, 0.6667, 0.4686], ["C", 0.8333, 0.0, 0.4686], ["C", 0.6667, 0.1667, 0.4686], ["C", 0.8333, 0.5, 0.4686], ["C", 0.0, 0.8333, 0.4686], ["C", 0.0, 0.3333, 0.4686], ["Si", 0.1667, 0.6667, 0.4279], ["Si", 0.3333, 0.0, 0.4279], ["Si", 0.1667, 0.1667, 0.4279], ["Si", 0.3333, 0.5, 0.4279], ["Si", 0.5, 0.8333, 0.4279], ["Si", 0.5, 0.3333, 0.4279], ["Si", 0.6667, 0.6667, 0.4279], ["Si", 0.8333, 0.0, 0.4279], ["Si", 0.6667, 0.1667, 0.4279], ["Si", 0.8333, 0.5, 0.4279], ["Si", 0.0, 0.8333, 0.4279], ["Si", 0.0, 0.3333, 0.4279], ["C", 1.0, 0.5, 0.4144], ["C", 0.1667, 0.8333, 0.4144], ["C", 0.0, 0.0, 0.4144], ["C", 0.1667, 0.3333, 0.4144], ["C", 0.3333, 0.6667, 0.4144], ["C", 0.3333, 0.1667, 0.4144], ["C", 0.5, 0.5, 0.4144], ["C", 0.6667, 0.8333, 0.4144], ["C", 0.5, 1.0, 0.4144], ["C", 0.6667, 0.3333, 0.4144], ["C", 0.8333, 0.6667, 0.4144], ["C", 0.8333, 0.1667, 0.4144], ["Si", 1.0, 0.5, 0.3736], ["Si", 0.1667, 0.8333, 0.3736], ["Si", 0.0, 0.0, 0.3736], ["Si", 0.1667, 0.3333, 0.3736], ["Si", 0.3333, 0.6667, 0.3736], ["Si", 0.3333, 0.1667, 0.3736], ["Si", 0.5, 0.5, 0.3736], ["Si", 0.6667, 0.8333, 0.3736], ["Si", 0.5, 1.0, 0.3736], ["Si", 0.6667, 0.3333, 0.3736], ["Si", 0.8333, 0.6667, 0.3736], ["Si", 0.8333, 0.1667, 0.3736], ["C", 0.1667, 0.6667, 0.36], ["C", 0.3333, 0.0, 0.36], ["C", 0.1667, 0.1667, 0.36], ["C", 0.3333, 0.5, 0.36], ["C", 0.5, 0.8333, 0.36], ["C", 0.5, 0.3333, 0.36], ["C", 0.6667, 0.6667, 0.36], ["C", 0.8333, 0.0, 0.36], ["C", 0.6667, 0.1667, 0.36], ["C", 0.8333, 0.5, 0.36], ["C", 0.0, 0.8333, 0.36], ["C", 0.0, 0.3333, 0.36], ["H", 0.1667, 0.6667, 0.337], ["H", 0.3333, 0.0, 0.337], ["H", 0.1667, 0.1667, 0.337], ["H", 0.3333, 0.5, 0.337], ["H", 0.5, 0.8333, 0.337], ["H", 0.5, 0.3333, 0.337], ["H", 0.6667, 0.6667, 0.337], ["H", 0.8333, 0.0, 0.337], ["H", 0.6667, 0.1667, 0.337], ["H", 0.8333, 0.5, 0.337], ["H", 0.0, 0.8333, 0.337], ["H", 0.0, 0.3333, 0.337], ["Si", 0.0006, 0.5004, 0.0008], ["Si", 0.1658, 0.8326, 0.0015], ["Si", 0.0031, 0.0002, 0.0], ["Si", 0.1672, 0.3316, 0.9992], ["Si", 0.3339, 0.6675, 0.0001], ["Si", 0.3323, 0.1725, 0.9993], ["Si", 0.5083, 0.5031, 0.0007], ["Si", 0.6668, 0.834, 0.9982], ["Si", 0.4937, 0.0012, 0.9983], ["Si", 0.6683, 0.334, 0.0007], ["Si", 0.8337, 0.6674, 0.0016], ["Si", 0.8346, 0.1629, 0.9981], ["C", 0.1678, 0.6666, 0.0144], ["C", 0.3301, 0.0032, 0.0128], ["C", 0.1673, 0.1685, 0.0139], ["C", 0.3365, 0.5008, 0.0119], ["C", 0.4993, 0.8355, 0.0121], ["C", 0.5011, 0.3331, 0.0137], ["C", 0.6686, 0.67, 0.0143], ["C", 0.8344, 0.9988, 0.013], ["C", 0.6665, 0.1658, 0.0121], ["C", 0.8346, 0.4999, 0.014], ["C", 0.0004, 0.8322, 0.0139], ["C", 0.0009, 0.3333, 0.0123], ["Si", 0.1669, 0.6666, 0.0547], ["Si", 0.3327, 0.001, 0.054], ["Si", 0.1666, 0.1668, 0.0543], ["Si", 0.3341, 0.5002, 0.0538], ["Si", 0.5001, 0.8339, 0.0535], ["Si", 0.4998, 0.3327, 0.0543], ["Si", 0.6671, 0.6679, 0.0545], ["Si", 0.8333, 0.9996, 0.0536], ["Si", 0.6665, 0.1661, 0.0535], ["Si", 0.8335, 0.4997, 0.0546], ["Si", 0.9997, 0.833, 0.0545], ["Si", 0.0, 0.3328, 0.0537], ["C", 0.1667, 0.5, 0.0677], ["C", 0.3333, 0.8333, 0.0677], ["C", 0.1667, 1.0, 0.0677], ["C", 0.3333, 0.3333, 0.0677], ["C", 0.5, 0.6667, 0.0677], ["C", 0.5, 0.1667, 0.0677], ["C", 0.6667, 0.5, 0.0677], ["C", 0.8333, 0.8333, 0.0677], ["C", 0.6667, 1.0, 0.0677], ["C", 0.8333, 0.3333, 0.0677], ["C", 0.0, 0.6667, 0.0677], ["C", 0.0, 0.1667, 0.0677], ["Si", 0.1667, 0.5, 0.1085], ["Si", 0.3333, 0.8333, 0.1085], ["Si", 0.1667, 1.0, 0.1085], ["Si", 0.3333, 0.3333, 0.1085], ["Si", 0.5, 0.6667, 0.1085], ["Si", 0.5, 0.1667, 0.1085], ["Si", 0.6667, 0.5, 0.1085], ["Si", 0.8333, 0.8333, 0.1085], ["Si", 0.6667, 1.0, 0.1085], ["Si", 0.8333, 0.3333, 0.1085], ["Si", 0.0, 0.6667, 0.1085], ["Si", 0.0, 0.1667, 0.1085], ["C", 0.1667, 0.6667, 0.1221], ["C", 0.3333, 0.0, 0.1221], ["C", 0.1667, 0.1667, 0.1221], ["C", 0.3333, 0.5, 0.1221], ["C", 0.5, 0.8333, 0.1221], ["C", 0.5, 0.3333, 0.1221], ["C", 0.6667, 0.6667, 0.1221], ["C", 0.8333, 0.0, 0.1221], ["C", 0.6667, 0.1667, 0.1221], ["C", 0.8333, 0.5, 0.1221], ["C", 0.0, 0.8333, 0.1221], ["C", 0.0, 0.3333, 0.1221], ["Si", 0.1667, 0.6667, 0.1628], ["Si", 0.3333, 0.0, 0.1628], ["Si", 0.1667, 0.1667, 0.1628], ["Si", 0.3333, 0.5, 0.1628], ["Si", 0.5, 0.8333, 0.1628], ["Si", 0.5, 0.3333, 0.1628], ["Si", 0.6667, 0.6667, 0.1628], ["Si", 0.8333, 0.0, 0.1628], ["Si", 0.6667, 0.1667, 0.1628], ["Si", 0.8333, 0.5, 0.1628], ["Si", 0.0, 0.8333, 0.1628], ["Si", 0.0, 0.3333, 0.1628], ["C", 1.0, 0.5, 0.1763], ["C", 0.1667, 0.8333, 0.1763], ["C", 0.0, 0.0, 0.1763], ["C", 0.1667, 0.3333, 0.1763], ["C", 0.3333, 0.6667, 0.1763], ["C", 0.3333, 0.1667, 0.1763], ["C", 0.5, 0.5, 0.1763], ["C", 0.6667, 0.8333, 0.1763], ["C", 0.5, 1.0, 0.1763], ["C", 0.6667, 0.3333, 0.1763], ["C", 0.8333, 0.6667, 0.1763], ["C", 0.8333, 0.1667, 0.1763], ["Si", 1.0, 0.5, 0.2171], ["Si", 0.1667, 0.8333, 0.2171], ["Si", 0.0, 0.0, 0.2171], ["Si", 0.1667, 0.3333, 0.2171], ["Si", 0.3333, 0.6667, 0.2171], ["Si", 0.3333, 0.1667, 0.2171], ["Si", 0.5, 0.5, 0.2171], ["Si", 0.6667, 0.8333, 0.2171], ["Si", 0.5, 1.0, 0.2171], ["Si", 0.6667, 0.3333, 0.2171], ["Si", 0.8333, 0.6667, 0.2171], ["Si", 0.8333, 0.1667, 0.2171], ["C", 0.1667, 0.6667, 0.2307], ["C", 0.3333, 0.0, 0.2307], ["C", 0.1667, 0.1667, 0.2307], ["C", 0.3333, 0.5, 0.2307], ["C", 0.5, 0.8333, 0.2307], ["C", 0.5, 0.3333, 0.2307], ["C", 0.6667, 0.6667, 0.2307], ["C", 0.8333, 0.0, 0.2307], ["C", 0.6667, 0.1667, 0.2307], ["C", 0.8333, 0.5, 0.2307], ["C", 0.0, 0.8333, 0.2307], ["C", 0.0, 0.3333, 0.2307], ["H", 0.1667, 0.6667, 0.2538], ["H", 0.3333, 0.0, 0.2538], ["H", 0.1667, 0.1667, 0.2538], ["H", 0.3333, 0.5, 0.2538], ["H", 0.5, 0.8333, 0.2538], ["H", 0.5, 0.3333, 0.2538], ["H", 0.6667, 0.6667, 0.2538], ["H", 0.8333, 0.0, 0.2538], ["H", 0.6667, 0.1667, 0.2538], ["H", 0.8333, 0.5, 0.2538], ["H", 0.0, 0.8333, 0.2538], ["H", 0.0, 0.3333, 0.2538], ["Nd", 0.1867, 0.1731, 0.7978], ["O", 0.8322, 0.6927, 0.6261], ["O", 0.8617, 0.0145, 0.8918], ["O", 0.169, 0.8402, 0.6273], ["O", 0.1063, 0.2025, 0.8454], ["Nd", 0.5287, 0.1694, 0.6589], ["Nd", 0.0071, 0.9689, 0.8608], ["O", 0.0169, 0.523, 0.9649], ["O", 0.519, 0.0955, 0.8523], ["O", 0.9179, 0.6252, 0.7939], ["O", 0.5917, 0.7178, 0.8749], ["O", 0.7318, 0.237, 0.8867], ["Si", 0.4885, 0.4819, 0.804], ["O", 0.1874, 0.1594, 0.9164], ["O", 0.6552, 0.7715, 0.7522], ["O", 0.359, 0.3791, 0.8247], ["Si", 0.6575, 0.072, 0.7091], ["O", 0.8166, 0.1093, 0.7184], ["O", 0.959, 0.5027, 0.8538], ["O", 0.8138, 0.2066, 0.8234], ["O", 0.3499, 0.9043, 0.6746], ["O", 0.9833, 0.5034, 0.6299], ["O", 0.6579, 0.327, 0.626], ["Si", 0.3056, 0.5889, 0.7744], ["O", 0.6791, 0.9966, 0.7823], ["Nd", 0.1198, 0.0059, 0.7233], ["O", 0.0473, 0.9336, 0.8055], ["O", 0.5398, 0.5039, 0.9658], ["O", 0.5926, 0.3655, 0.8598], ["O", 0.8407, 0.1649, 0.6263], ["O", 0.5744, 0.4508, 0.7265], ["Nd", 0.8559, 0.8944, 0.932], ["Si", 0.6916, 0.7201, 0.8491], ["Nd", 0.9322, 0.1516, 0.668], ["O", 0.6563, 0.0391, 0.6751], ["Nd", 0.9209, 0.6037, 0.8923], ["O", 0.429, 0.6547, 0.6964], ["Si", 0.2667, 0.2817, 0.9416], ["O", 0.4771, 0.1818, 0.9051], ["O", 0.1027, 0.231, 0.7099], ["Nd", 0.2581, 0.9882, 0.9232], ["O", 0.5011, 0.9957, 0.6256], ["Nd", 0.5024, 0.8012, 0.6559], ["O", 0.8383, 0.5373, 0.6788], ["O", 0.3301, 0.1939, 0.963], ["Nd", 0.1081, 0.4192, 0.8412], ["O", 0.8214, 0.6535, 0.9658], ["O", 0.9708, 0.1943, 0.7787], ["Nd", 0.2945, 0.7548, 0.7165], ["Nd", 0.3516, 0.4204, 0.7153], ["Nd", 0.6824, 0.0002, 0.8638], ["O", 0.4713, 0.008, 0.9638], ["Nd", 0.341, 0.321, 0.8756], ["O", 0.2655, 0.0651, 0.8622], ["Si", 0.9642, 0.5146, 0.6651], ["O", 0.5882, 0.4222, 0.7914], ["O", 0.8334, 0.1551, 0.9635], ["O", 0.9215, 0.8076, 0.7395], ["O", 0.2845, 0.8511, 0.8359], ["O", 0.4773, 0.4771, 0.6252], ["Nd", 0.9804, 0.3268, 0.7345], ["O", 0.0227, 0.8474, 0.9039], ["Nd", 0.53, 0.2563, 0.7534], ["Si", 0.8115, 0.1654, 0.7897], ["Nd", 0.6575, 0.1252, 0.933], ["O", 0.9705, 0.383, 0.6823], ["Si", 0.8293, 0.8328, 0.6386], ["O", 0.3072, 0.6625, 0.9639], ["O", 0.175, 0.3244, 0.9639], ["O", 0.538, 0.9184, 0.9051], ["O", 0.9713, 0.9818, 0.6264], ["O", 0.194, 0.5655, 0.7993], ["Si", 0.3433, 0.3299, 0.6393], ["O", 0.1178, 0.6691, 0.6744], ["O", 0.6775, 0.3574, 0.9645], ["O", 0.1648, 0.8115, 0.9653], ["O", 0.8182, 0.6829, 0.8561], ["O", 0.5464, 0.9348, 0.7301], ["O", 0.2743, 0.5028, 0.8746], ["O", 0.7787, 0.8829, 0.8346], ["Si", 0.5821, 0.2294, 0.877], ["O", 0.3709, 0.4232, 0.9226], ["Si", 0.6811, 0.5059, 0.9515], ["O", 0.1716, 0.6803, 0.9181], ["Nd", 0.1636, 0.797, 0.793], ["O", 0.2955, 0.2088, 0.7507], ["O", 0.7757, 0.2766, 0.7713], ["Si", 0.1839, 0.838, 0.6618], ["O", 0.8001, 0.8463, 0.6719], ["O", 0.2189, 0.5307, 0.7437], ["O", 0.0204, 0.9953, 0.9657], ["O", 0.6853, 0.8289, 0.6233], ["O", 0.4034, 0.5117, 0.7771], ["Nd", 0.4042, 0.6633, 0.9092], ["Nd", 0.7789, 0.423, 0.8206], ["O", 0.6643, 0.8271, 0.9633], ["Si", 0.1609, 0.6639, 0.9523], ["O", 0.6015, 0.6339, 0.8195], ["Nd", 0.8268, 0.7739, 0.786], ["O", 0.1902, 0.32, 0.6281], ["O", 0.7087, 0.5223, 0.918], ["O", 0.3418, 0.1846, 0.6252], ["O", 0.2302, 0.8837, 0.7455], ["O", 0.357, 0.0889, 0.8063], ["O", 0.4141, 0.7655, 0.7702], ["Nd", 0.7563, 0.6595, 0.7068], ["O", 0.1131, 0.9188, 0.6785], ["Si", 0.3529, 0.023, 0.8385], ["Si", 0.5858, 0.8682, 0.7591], ["O", 0.3699, 0.3152, 0.6725], ["O", 0.6025, 0.1877, 0.7111], ["O", 0.332, 0.66, 0.6256]]}, "definitions": "The barrier for holes is the channel's valence edge less the insulator's, and that for electrons is the insulator's conduction edge less the channel's. By our own rule, the glass's valence edge passes over one filled level for every 20 anions, which in oxides usually puts it 0.2 to 0.7 eV under the highest, and with nitrogen can put it further. Its conduction edge passes over up to as many empty levels that are spread over fewer than ten atoms.", "run_times": ["r²SCAN and HSE06 on the channel's crystal in our DFT code (8 atoms): 8 s on 16 vCPUs (Intel Xeon).", "melt, quench and vibrations of the glass with PET-MAD, 6 runs (100 atoms): 1,886 to 2,344 s each on 4 vCPUs (AMD EPYC).", "r²SCAN relaxation of the glass in our DFT code, 6 runs (100 atoms): 106 to 655 s each on 16 vCPUs (AMD EPYC, Intel Xeon).", "levels of the glass in our DFT code, once with HSE06 and twice with dielectric-dependent PBE0, 6 runs (100 atoms): 160 to 350 s each on 16 vCPUs (AMD EPYC, Intel Xeon).", "melt and quench of the insulator on the channel with PET-MAD, 10 runs (280 atoms): 775 to 2,357 s each on 16 vCPUs (AMD EPYC, Intel Xeon).", "r²SCAN relaxation of the stack in our DFT code, 10 runs (376 atoms): 218 to 390 s each on 16 vCPUs (AMD EPYC, Intel Xeon)."]}